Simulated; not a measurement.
{"material": "Ti₅Ge₃ on O-terminated diamond(001)", "family": "contacts to diamond", "design": {"semiconductor": "diamond", "face": "(001)", "contact": "Ti5Ge3", "termination": "O"}, "name": "Ti₅Ge₃ on O-terminated diamond(001)", "semiconductor": "diamond", "semiconductor_face": "(001)", "contact": "Ti5Ge3", "contact_structure": "Mn₅Si₃ type", "contact_space_group": "P6_3/mcm", "spin": "none, so any magnetic order is left out", "terminating_element": "O", "segregated_element": null, "method": "Periodic cells of alternating semiconductor and contact, each with two interfaces and its own orientation of the contact, which takes the strain. The learned potential PET-MAD chose each cell's endings and arrangement. Our DFT code then relaxed all but the semiconductor's middle in r²SCAN (PAW, 480 eV). A barrier joins r²SCAN's Fermi level to the bulk's HSE06 band edges through the electrostatic potential in that middle, with spin–orbit coupling in the valence edge. It and the interface energy are means of the cell's two interfaces. The interface energy is against the bulk semiconductor and the strained contact, whose strain energy is the learned potential's, at the chemical potentials given, which are in the middle of any range that is left free, and against the pure element for any added atoms. That with no reservoir has each cell at the potentials that favour it least, of those that the two crystals allow. A relaxation has settled once its forces are under 0.12 eV/Å and the next step promises under 0.03 eV, or once they are under 0.35 eV/Å and two steps have gained under 0.03 eV.", "check_against_measurements": {"summary": "This method failed its comparison with measurements on such contacts. Against published hole barriers of 38 contacts on bare or terminated diamond, it was 0.62 eV off (root mean square), and 0.31 eV too high on average. The difference between two contacts or terminations was 0.66 eV off, which ties with the 0.67 eV of predicting none. Compounds and interface energies are unchecked. That comparison came before terminated faces were made to keep their order, and a rerun of most of those cases was no better. The calculated gap is 5.30 eV, against a measured 5.47 (as quoted by Baumann and Nemanich, Journal of Applied Physics 83, 2072, 1998). So these values are this method's, and aren't known to be a real contact's.", "properties": {}}, "notes": ["with one cell, the barrier is that of the arrangement found, and another search could give a different one", "the interface energy includes the added atoms' binding, against their own gas or crystal, so it can be negative", "every interface is clean and at 0 K; the search lets the outer 3 to 4 Å of each crystal mix, which for a reactive metal can take up most or all of the contact, as that may be only 11 Å thick", "the search is short and can miss the lowest arrangement, and the barriers have no image lowering or band bending", "the k-mesh is shifted to leave out the zone's centre, so states at a band's very edge aren't sampled; a negative barrier means that the Fermi level lies in the band, and its size is rough", "VASP supplied the band edges' small steps from the k-mesh to the true extrema, and the spin–orbit shift", "each face has one terminating atom for each of its outer atoms, and the search favoured arrangements that keep that layer on it under the contact"], "electron_barrier_eV": 3.22, "hole_barrier_eV": 2.08, "hse06_band_gap_eV": 5.3, "interface_energy_J_per_m2": -4.92, "interface_energy_with_no_reservoir_J_per_m2": -4.54, "values_are": "means over the cells", "cells_without_a_result": 0, "barrier_standard_error_eV": 0.52, "barrier_standard_error_is": "from the 0.52 eV by which such a contact's cells usually scatter", "chemical_potentials_against_the_elements_eV": {"C": 0.0, "Ti": -0.61, "Ge": -1.01}, "cells": [{"contact_face": "(10-10)", "contact_strains_percent": [0.1, -3.1], "area_angstrom2": 38.0, "formula": "C132Ge12O12Ti23", "electron_barrier_eV": 3.22, "hole_barrier_eV": 2.08, "interface_energy_J_per_m2": -4.92, "rough_electron_barriers_at_the_semiconductors_upper_and_lower_faces_from_the_field_in_its_middle_eV": [3.38, 3.06], "k_mesh": [6, 4, 1], "largest_force_eV_per_angstrom": 0.268, "relaxation_settled": true, "thickest_mixed_layer_angstrom": 0.0, "contact_atoms": 35, "contact_atoms_over_3.6_angstrom_from_the_semiconductors": 28, "structure_from_the_learned_potential": {"lattice_angstrom": [[5.035, 0.0, 0.0], [0.0, 7.553, 0.0], [2.5, 1.056, 36.962]], "species": ["Ti", "Ti", "Ge", "Ge", "Ti", "Ti", "Ti", "O", "O", "O", "O", "O", "O", "C", "C", "C", "C", "C", "C", "C", "C", "C", "C", "C", "C", "C", "C", "C", "C", "C", "C", "C", "C", "C", "C", "C", "C", "C", "C", "C", "C", "C", "C", "C", "C", "C", "C", "C", "C", "C", "C", "C", "C", "C", "C", "C", "C", "C", "C", "C", "C", "C", "C", "C", "C", "C", "C", "C", "C", "C", "C", "C", "C", "C", "C", "C", "C", "C", "C", "C", "C", "C", "C", "C", "C", "C", "C", "C", "C", "C", "C", "C", "C", "C", "C", "C", "C", "C", "C", "C", "C", "C", "C", "C", "C", "C", "C", "C", "C", "C", "C", "C", "C", "C", "C", "C", "C", "C", "C", "C", "C", "C", "C", "C", "C", "C", "C", "C", "C", "C", "C", "C", "C", "C", "C", "C", "C", "C", "C", "C", "C", "C", "C", "C", "C", "O", "O", "O", "O", "O", "O", "Ti", "Ti", "Ti", "Ti", "Ge", "Ge", "Ge", "Ge", "Ti", "Ti", "Ti", "Ti", "Ge", "Ti", "Ge", "Ti", "Ti", "Ti", "Ti", "Ti", "Ge", "Ge", "Ge", "Ge", "Ti", "Ti", "Ti", "Ti"], "cartesian_positions_angstrom": [[2.537, 5.723, -13.326], [5.047, 2.189, -13.301], [2.528, 1.033, -13.18], [5.053, 6.897, -13.122], [0.002, 5.036, -11.261], [2.525, 2.68, -11.052], [2.522, 7.364, -10.902], [1.304, 1.266, -10.184], [3.74, 1.268, -10.18], [1.215, 3.801, -10.153], [3.826, 3.801, -10.147], [1.194, 6.244, -10.114], [3.851, 6.246, -10.113], [0.83, 1.261, -8.87], [4.218, 1.263, -8.867], [0.822, 3.775, -8.82], [4.225, 3.774, -8.815], [0.817, 6.285, -8.789], [4.233, 6.289, -8.788], [1.179, 2.511, -8.027], [3.862, 2.51, -8.025], [1.177, 0.005, -8.02], [3.864, 0.007, -8.018], [1.178, 5.028, -7.997], [3.866, 5.031, -7.997], [2.519, 2.514, -7.203], [2.52, -0.006, -7.203], [2.521, 5.035, -7.194], [0.003, 2.512, -7.042], [5.039, 0.007, -7.035], [5.04, 5.029, -7.02], [2.519, 1.253, -6.283], [2.521, 6.293, -6.268], [2.521, 3.777, -6.277], [5.038, 1.259, -6.183], [5.038, 3.771, -6.179], [5.037, 6.294, -6.174], [1.274, 1.262, -5.34], [3.766, 1.266, -5.342], [3.767, 3.772, -5.34], [1.272, 6.297, -5.332], [3.768, 6.299, -5.331], [1.274, 3.77, -5.34], [1.271, 5.031, -4.45], [1.272, 0.004, -4.448], [3.765, 5.033, -4.449], [3.763, 2.519, -4.447], [1.272, 2.517, -4.447], [3.764, 0.008, -4.45], [2.518, 0.0, -3.561], [2.518, 2.518, -3.561], [2.518, 5.036, -3.561], [0.0, 0.0, -3.561], [0.0, 2.518, -3.561], [0.0, 5.036, -3.561], [2.518, 1.259, -2.67], [2.518, 3.777, -2.67], [2.518, 6.294, -2.67], [0.0, 1.259, -2.67], [0.0, 3.777, -2.67], [5.036, 6.294, -2.67], [3.777, 6.294, -1.78], [3.777, 1.259, -1.78], [3.777, 3.777, -1.78], [1.259, 6.294, -1.78], [1.259, 1.259, -1.78], [1.259, 3.777, -1.78], [3.777, 7.553, -0.89], [3.777, 2.518, -0.89], [3.777, 5.036, -0.89], [1.259, 7.553, -0.89], [1.259, 2.518, -0.89], [1.259, 5.036, -0.89], [0.0, 5.036, 0.0], [0.0, 0.0, 0.0], [0.0, 2.518, 0.0], [2.518, 5.036, 0.0], [2.518, 0.0, 0.0], [2.518, 2.518, 0.0], [0.0, 6.294, 0.89], [0.0, 1.259, 0.89], [0.0, 3.777, 0.89], [2.518, 6.294, 0.89], [2.518, 1.259, 0.89], [2.518, 3.777, 0.89], [1.259, 3.777, 1.78], [1.259, 6.294, 1.78], [1.259, 1.259, 1.78], [3.777, 3.777, 1.78], [3.777, 6.294, 1.78], [3.777, 1.259, 1.78], [1.259, 5.036, 2.67], [1.259, 7.553, 2.67], [1.259, 2.518, 2.67], [3.777, 5.036, 2.67], [3.777, 7.553, 2.67], [3.777, 2.518, 2.67], [2.518, 2.518, 3.561], [2.518, 5.036, 3.561], [2.518, 0.0, 3.561], [5.036, 2.518, 3.561], [5.036, 5.036, 3.561], [5.036, 0.0, 3.561], [2.516, 1.259, 4.446], [2.518, 6.295, 4.444], [2.513, 3.776, 4.445], [-0.001, 1.259, 4.457], [5.036, 6.294, 4.459], [-0.003, 3.777, 4.458], [3.761, 1.259, 5.34], [1.275, 6.285, 5.339], [1.271, 1.255, 5.341], [3.762, 6.286, 5.338], [1.27, 3.767, 5.34], [3.758, 3.774, 5.339], [3.759, 7.549, 6.219], [1.272, 2.511, 6.233], [1.267, 5.025, 6.229], [3.756, 2.515, 6.231], [3.753, 5.031, 6.23], [1.272, -0.005, 6.225], [5.029, 5.038, 7.065], [5.03, 0.001, 7.059], [-0.004, 2.513, 7.07], [2.517, -0.002, 7.162], [2.514, 2.51, 7.177], [2.51, 5.038, 7.169], [-0.004, 3.772, 7.92], [5.031, 6.306, 7.921], [-0.001, 1.252, 7.934], [2.516, 3.775, 8.087], [2.516, 6.302, 8.09], [2.513, 1.247, 8.099], [3.857, 6.301, 8.902], [1.174, 1.254, 8.918], [1.174, 3.774, 8.897], [3.859, 3.769, 8.902], [3.854, 1.257, 8.912], [1.171, 6.301, 8.9], [4.217, 5.042, 9.684], [0.819, 2.514, 9.723], [4.203, -0.002, 9.736], [0.818, 5.038, 9.685], [0.827, 7.549, 9.739], [4.212, 2.511, 9.725], [1.192, 2.543, 11.047], [3.804, 5.024, 10.993], [3.726, -0.013, 11.03], [1.23, 5.019, 10.995], [1.306, 7.541, 11.03], [3.846, 2.546, 11.052], [2.517, 6.143, 11.999], [5.034, 3.917, 12.14], [1.252, 1.25, 12.555], [3.779, 1.25, 12.555], [2.514, 3.488, 13.397], [5.031, 6.57, 13.413], [2.517, 7.335, 14.522], [5.033, 2.682, 14.555], [1.254, 5.016, 15.019], [3.774, 5.015, 15.018], [2.514, 2.103, 15.642], [5.034, 0.366, 15.659], [2.514, 4.173, 17.183], [2.516, 6.921, 17.145], [5.032, 5.842, 17.186], [5.03, 3.099, 17.159], [5.03, 0.293, 18.816], [2.513, 2.166, 18.816], [3.773, 5.006, 19.353], [1.255, 5.004, 19.354], [5.031, 2.699, 19.758], [2.513, 7.31, 19.752], [2.516, 3.538, 21.16], [5.031, 6.477, 21.151], [1.26, 1.228, 21.614], [3.768, 1.226, 21.613], [2.514, 5.943, 22.139], [5.034, 4.068, 22.144]]}, "structure_relaxed_in_r2scan": {"lattice_angstrom": [[5.035, 0.0, 0.0], [0.0, 7.553, 0.0], [2.505, 1.022, 36.969]], "species": ["Ti", "Ti", "Ge", "Ge", "Ti", "Ti", "Ti", "O", "O", "O", "O", "O", "O", "C", "C", "C", "C", "C", "C", "C", "C", "C", "C", "C", "C", "C", "C", "C", "C", "C", "C", "C", "C", "C", "C", "C", "C", "C", "C", "C", "C", "C", "C", "C", "C", "C", "C", "C", "C", "C", "C", "C", "C", "C", "C", "C", "C", "C", "C", "C", "C", "C", "C", "C", "C", "C", "C", "C", "C", "C", "C", "C", "C", "C", "C", "C", "C", "C", "C", "C", "C", "C", "C", "C", "C", "C", "C", "C", "C", "C", "C", "C", "C", "C", "C", "C", "C", "C", "C", "C", "C", "C", "C", "C", "C", "C", "C", "C", "C", "C", "C", "C", "C", "C", "C", "C", "C", "C", "C", "C", "C", "C", "C", "C", "C", "C", "C", "C", "C", "C", "C", "C", "C", "C", "C", "C", "C", "C", "C", "C", "C", "C", "C", "C", "C", "O", "O", "O", "O", "O", "O", "Ti", "Ti", "Ti", "Ti", "Ge", "Ge", "Ge", "Ge", "Ti", "Ti", "Ti", "Ti", "Ge", "Ti", "Ge", "Ti", "Ti", "Ti", "Ti", "Ti", "Ge", "Ge", "Ge", "Ge", "Ti", "Ti", "Ti", "Ti"], "cartesian_positions_angstrom": [[2.531, 5.789, -13.316], [5.045, 2.201, -13.286], [2.528, 1.05, -13.15], [5.05, 6.924, -13.132], [-0.008, 5.1, -11.291], [2.514, 2.673, -11.072], [2.513, 7.354, -10.921], [1.299, 1.27, -10.179], [3.727, 1.268, -10.179], [1.202, 3.806, -10.176], [3.826, 3.806, -10.176], [1.186, 6.256, -10.111], [3.84, 6.257, -10.11], [0.826, 1.268, -8.876], [4.203, 1.266, -8.877], [0.814, 3.776, -8.847], [4.214, 3.774, -8.847], [0.81, 6.29, -8.792], [4.217, 6.293, -8.792], [1.177, 2.52, -8.031], [3.855, 2.516, -8.03], [1.176, 0.011, -8.022], [3.852, 0.012, -8.019], [1.18, 5.027, -8.004], [3.858, 5.027, -8.005], [2.516, 2.519, -7.211], [2.513, 0.002, -7.206], [2.519, 5.034, -7.203], [-0.002, 2.514, -7.04], [5.033, 0.011, -7.037], [5.036, 5.028, -7.022], [2.516, 1.259, -6.286], [2.517, 6.294, -6.279], [2.515, 3.78, -6.281], [5.033, 1.26, -6.181], [5.034, 3.772, -6.177], [5.034, 6.297, -6.178], [1.27, 1.261, -5.341], [3.761, 1.26, -5.34], [3.761, 3.77, -5.339], [1.269, 6.298, -5.336], [3.764, 6.295, -5.335], [1.27, 3.772, -5.336], [1.271, 5.036, -4.451], [1.271, 0.003, -4.45], [3.764, 5.032, -4.451], [3.764, 2.515, -4.449], [1.272, 2.515, -4.449], [3.764, 0.001, -4.449], [2.518, 0.0, -3.561], [2.518, 2.518, -3.561], [2.518, 5.036, -3.561], [0.0, 0.0, -3.561], [0.0, 2.518, -3.561], [0.0, 5.036, -3.561], [2.518, 1.259, -2.67], [2.518, 3.777, -2.67], [2.518, 6.294, -2.67], [0.0, 1.259, -2.67], [0.0, 3.777, -2.67], [5.036, 6.294, -2.67], [3.777, 6.294, -1.78], [3.777, 1.259, -1.78], [3.777, 3.777, -1.78], [1.259, 6.294, -1.78], [1.259, 1.259, -1.78], [1.259, 3.777, -1.78], [3.777, 7.553, -0.89], [3.777, 2.518, -0.89], [3.777, 5.036, -0.89], [1.259, 7.553, -0.89], [1.259, 2.518, -0.89], [1.259, 5.036, -0.89], [0.0, 5.036, 0.0], [0.0, 0.0, 0.0], [0.0, 2.518, 0.0], [2.518, 5.036, 0.0], [2.518, 0.0, 0.0], [2.518, 2.518, 0.0], [0.0, 6.294, 0.89], [0.0, 1.259, 0.89], [0.0, 3.777, 0.89], [2.518, 6.294, 0.89], [2.518, 1.259, 0.89], [2.518, 3.777, 0.89], [1.259, 3.777, 1.78], [1.259, 6.294, 1.78], [1.259, 1.259, 1.78], [3.777, 3.777, 1.78], [3.777, 6.294, 1.78], [3.777, 1.259, 1.78], [1.259, 5.036, 2.67], [1.259, 7.553, 2.67], [1.259, 2.518, 2.67], [3.777, 5.036, 2.67], [3.777, 7.553, 2.67], [3.777, 2.518, 2.67], [2.518, 2.518, 3.561], [2.518, 5.036, 3.561], [2.518, 0.0, 3.561], [5.036, 2.518, 3.561], [5.036, 5.036, 3.561], [5.036, 0.0, 3.561], [2.519, 1.259, 4.447], [2.515, 6.294, 4.447], [2.517, 3.776, 4.448], [0.004, 1.259, 4.453], [5.034, 6.295, 4.456], [0.004, 3.776, 4.454], [3.768, 1.266, 5.34], [1.269, 6.298, 5.345], [1.273, 1.263, 5.343], [3.762, 6.295, 5.343], [1.272, 3.777, 5.347], [3.767, 3.776, 5.341], [3.766, 7.559, 6.226], [1.274, 2.517, 6.237], [1.277, 5.038, 6.232], [3.764, 2.52, 6.234], [3.768, 5.035, 6.23], [1.274, 0.005, 6.23], [5.04, 5.037, 7.071], [5.036, 0.005, 7.07], [0.0, 2.521, 7.074], [2.521, -0.001, 7.169], [2.52, 2.517, 7.177], [2.523, 5.036, 7.172], [-0.001, 3.776, 7.927], [5.036, 6.303, 7.922], [-0.004, 1.26, 7.93], [2.519, 3.776, 8.095], [2.517, 6.298, 8.092], [2.514, 1.254, 8.1], [3.854, 6.301, 8.902], [1.177, 1.26, 8.917], [1.184, 3.775, 8.905], [3.852, 3.773, 8.908], [3.85, 1.254, 8.916], [1.181, 6.3, 8.904], [4.213, 5.043, 9.706], [0.816, 2.517, 9.736], [4.204, -0.004, 9.742], [0.816, 5.042, 9.705], [0.832, 7.551, 9.74], [4.217, 2.511, 9.734], [1.185, 2.545, 11.056], [3.809, 5.03, 11.018], [3.729, -0.015, 11.031], [1.223, 5.032, 11.017], [1.304, 7.538, 11.03], [3.85, 2.544, 11.055], [2.516, 6.138, 12.018], [5.035, 3.922, 12.198], [1.258, 1.248, 12.543], [3.775, 1.248, 12.543], [2.517, 3.485, 13.4], [5.034, 6.606, 13.457], [2.517, 7.344, 14.55], [5.035, 2.672, 14.592], [1.257, 5.016, 15.003], [3.777, 5.016, 15.003], [2.517, 2.104, 15.672], [5.035, 0.375, 15.718], [2.517, 4.177, 17.19], [2.517, 6.922, 17.169], [5.035, 5.838, 17.196], [5.035, 3.098, 17.188], [5.034, 0.294, 18.824], [2.517, 2.174, 18.834], [3.775, 5.002, 19.362], [1.26, 5.002, 19.362], [5.035, 2.702, 19.77], [2.516, 7.314, 19.757], [2.517, 3.551, 21.187], [5.036, 6.464, 21.166], [1.26, 1.232, 21.624], [3.774, 1.231, 21.622], [2.518, 5.947, 22.149], [5.034, 4.069, 22.182]]}}], "notes_on_the_results": {"notes": ["the search could add or remove atoms at the chemical potentials given, as if from a reservoir, and the interface energy includes what that gained; had the two crystals been their only source, with pure elements left over, the same cells would give −4.54 J/m², or less if those elements reacted in turn"]}, "run_times": ["structure search with the learned potential PET-MAD (179 atoms): 1,731 s on 16 vCPUs (AMD EPYC).", "r²SCAN relaxation in our DFT code (179 atoms): 304 s on 16 vCPUs (AMD EPYC).", "r²SCAN single point in our DFT code (179 atoms): 963 s on 16 vCPUs (AMD EPYC)."]}